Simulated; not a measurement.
{"formula": "Sr2Zn3SnGe4", "space_group": "P-4m2", "property": "relaxed structure and formation energy", "method": {"name": "r²SCAN", "program": "dft", "known_error": "On alloys and other crystals with few anions or none in our tests, it missed measured formation enthalpies by 0.05 eV per atom and volumes by 1.5% on average. Its competing phases and elements may have used any of our builds. Put on one zero, their energies agreed within 0.13 meV per atom in nine of ten, but about one magnetic run in fifty ended in another state."}, "notes": ["A learned potential took the relaxation's first steps, and DFT finished it. No distortion of lower symmetry was looked for, except any that an order of spins or orbitals brings, so the crystal may be unstable against one.", "The values with spin–orbit coupling rest on a further run, with no atom moved. All the others leave it out.", "The hull is built from a list of measured and predicted phases of these elements, in the same method. Most of those were relaxed by a learned potential and then loosely by DFT, which in a few left the potential's cell as it was.", "The states at the Fermi level are averaged over about 0.1 eV.", "A label such as Zn1 counts that element's sites, in the structure's order.", "Our list of phases has no other structure of this formula, so none was compared.", "r²SCAN puts grey tin, the reference for Sn, about 0.1 eV per atom too far below white tin, the metal (against the real difference in Mehl et al., arXiv:2010.07168). So a metal's formation energy can be about 0.1 eV too high for each Sn atom, as our fit to measured intermetallics also finds, with a wide scatter. That changes its energy above the hull only where elemental Sn is a competing phase."], "structure": {"cell": {"a": 4.603, "c": 10.401}, "sites": [["Sr", "2g", 0, 0.5, 0.2659], ["Zn", "1a", 0, 0, 0], ["Zn", "2g", 0, 0.5, 0.6201], ["Sn", "1b", 0.5, 0.5, 0], ["Ge", "1c", 0.5, 0.5, 0.5], ["Ge", "1d", 0, 0, 0.5], ["Ge", "2g", 0, 0.5, 0.8603]], "relaxed_in": "r²SCAN", "before_relaxation": {"source": "a calculated one from the Alexandria database", "space_group": "P-4m2", "cell": {"a": 4.638, "c": 10.547}, "sites": [["Sr", "2g", 0, 0.5, 0.2694], ["Zn", "1a", 0, 0, 0], ["Zn", "2g", 0, 0.5, 0.6182], ["Sn", "1b", 0.5, 0.5, 0], ["Ge", "1c", 0.5, 0.5, 0.5], ["Ge", "1d", 0, 0, 0.5], ["Ge", "2g", 0, 0.5, 0.8573]]}}, "values": {"formation_energy_eV_per_atom": -0.325, "energy_above_hull_meV_per_atom": 82, "cohesive_energy_eV_per_atom": 3.0, "band_gap_eV": 0.0, "states_at_fermi_level_per_eV_per_atom": 0.21, "unenhanced_sommerfeld_coefficient_mJ_per_K2_per_mol_of_atoms": 0.5, "density_g_per_cm3": 5.88, "volume_Å3_per_atom": 22.04, "magnetic_order": "none", "formation_energy_with_spin_orbit_eV_per_atom": -0.325, "band_gap_with_spin_orbit_eV": 0.0, "states_at_fermi_level_with_spin_orbit_per_eV_per_atom": 0.21, "dimensions_of_bonding": 3, "is_polar": false, "nearest_neighbours_Å": {"Zn–Ge": 2.5, "Sn–Ge": 2.72, "Sr–Ge": 3.35}, "neighbours": {"Sr": "8 Ge (4 at 3.35 and 4 at 3.51 Å), 7 Zn (4 at 3.46, 2 at 3.60 and 1 at 3.68 Å) and 2 Sn at 3.60 Å", "Zn1": "4 Ge at 2.72 Å, 4 Sn at 3.25 Å and 4 Sr at 3.60 Å", "Zn2": "5 Ge (1 at 2.50 and 4 at 2.62 Å) and 4 Sr at 3.46 Å", "Sn": "4 Ge at 2.72 Å, 4 Zn at 3.25 Å and 4 Sr at 3.60 Å", "Ge1 and Ge2": "4 Zn at 2.62 Å, 4 Ge at 3.25 Å and 4 Sr at 3.35 Å", "Ge3": "3 Zn (1 at 2.50 and 2 at 2.72 Å), 2 Sn at 2.72 Å and 4 Sr at 3.51 Å"}, "lowest_mixture_of_other_formulas": [{"formula": "SrZn2Ge2", "space_group": "P4/nmm", "share_of_atoms": 0.75, "formation_energy_eV_per_atom": -0.422, "structure_is_by_analogy": true}, {"formula": "SrSn2", "space_group": "P6_3mc", "share_of_atoms": 0.15, "formation_energy_eV_per_atom": -0.604, "structure_is_by_analogy": true}, {"formula": "Ge", "share_of_atoms": 0.1}], "energy_above_that_mixture_meV_per_atom": 82}, "notes_on_the_results": {"notes": ["The formation energy is relative to fcc Sr (ferromagnetic in r²SCAN, unlike the real metal; the moments lower that metal by about 8 meV per Sr atom), hcp Zn, grey Sn and diamond Ge.", "No lower state came from starting with parallel spins."]}, "run_times": {"relaxation_and_ground_state": ["The learned potential PET-MAD, first guess at the structure, which DFT may not use (10 atoms): 18 s on 4 vCPUs (AMD EPYC).", "r²SCAN single point, 5 runs (10 atoms): from 12 s (144 k-points, light settings) to 24 s (384 k-points) on 4 vCPUs (AMD EPYC), summing to 91 s.", "r²SCAN relaxation (10 atoms, 192 k-points, 4 steps): 10 s on 16 vCPUs (AMD EPYC).", "r²SCAN single point with band energies (10 atoms, 196 k-points, bands at 121 k-points): 15 s on 16 vCPUs (AMD EPYC).", "r²SCAN single point with density of states (10 atoms, 147 k-points, 1,176-point k-mesh for the density of states): 10 s on 16 vCPUs (AMD EPYC).", "r²SCAN+SOC single point with density of states (10 atoms, 147 k-points, 1,176-point k-mesh for the density of states): 37 s on 16 vCPUs (AMD EPYC).", "Together these used 26 vCPU-minutes."]}}